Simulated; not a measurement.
{"formula": "GdSi", "space_group": "Pnma", "property": "relaxed structure and ground state", "method": {"name": "AM05", "program": "VASP 6.6.1", "in_general": "The crystal is relaxed with density functional theory in VASP, a plane-wave PAW code, using AM05, a GGA functional, with spin. DFT starts from a learned potential's guess (PET-MAD or PET-OMat) where that lies near the starting structure, and from the starting structure too where the guess goes far. A few collinear magnetic orders are tried wherever a moment survives, and the relaxation keeps the starting symmetry unless such an order lowers it. All this is at 0 K, for perfectly ordered crystals, without zero-point energy, spin–orbit coupling, a Hubbard U or long-range dispersion forces. VASP gives the energies, forces and stresses, and our own optimiser moves the atoms and the cell, with the stress corrected for the finite cutoff."}, "structure": {"cell": {"a": 7.913, "b": 3.825, "c": 5.698}, "sites": [["Gd", "4c", 0.1792, 0.25, 0.1145], ["Si", "4c", 0.0368, 0.25, 0.6263]], "relaxed_in": "AM05", "starting_structure": "a measured one from the Crystallography Open Database", "before_relaxation": {"space_group": "Pnma", "cell": {"a": 7.973, "b": 3.858, "c": 5.753}, "sites": [["Gd", "4c", 0.1791, 0.25, 0.1143], ["Si", "4c", 0.0371, 0.25, 0.6269]]}}, "values": {"volume_Å3_per_atom": 21.56, "density_g_per_cm3": 7.14, "formation_energy_eV_per_atom": -0.877, "band_gap_eV": 0.0, "magnetic_order": "antiferromagnetic", "net_spin_moment_μB_per_formula_unit": 0.0, "largest_atomic_spin_moment_μB": 7.01}, "measured": ["Measured at an unlisted temperature: a = 7.973 Å, b = 3.858 Å and c = 5.753 Å (Nagaki and Simon, Acta Crystallographica C, 1990; COD 9007791). The relaxed volume is 2.5% smaller. In the measured cell, the relaxed fractional coordinates put every atom within 0.01 Å of its measured place."], "notes_on_the_results": {"notes": ["Relaxed GdSi: space group Pnma, 8 atoms in the primitive cell, 21.56 Å³ per atom, 7.14 g/cm³", "Neighbours: Gd has 7 Si at 2.95 to 3.14 Å and 6 Gd (4 at 3.61 and 2 at 3.66 Å). Si has 2 Si at 2.46 Å (102° apart) and 7 Gd at 2.95 to 3.14 Å.", "Formation energy: −0.877 eV per atom, from hcp Gd (space group P6_3/mmc, antiferromagnetic in AM05, unlike the real metal) and Si (space group Fd-3m).", "Magnetism: undecided, since the lowest states are too close to rank with confidence. One has a net moment of 7.2 μB per formula unit, and the results here are for another, which is antiferromagnetic, with no net moment. Spins are opposed in half of the Gd–Gd pairs at 3.61 Å and in half at 3.66 Å. The moments within atomic spheres, whose radii are about 0.4 of each atom's shortest bond and so grow with it, are Gd ±7.01 μB.", "This is the lowest state found from 13 collinear starts. On the structure relaxed from parallel spins, rougher runs with fewer k-points give the states these energies in meV per Gd, by the share of Gd–Gd pairs that are opposed: this order (half at 3.61 Å, half at 3.67 Å, all at 4.24 Å, none at 5.69 Å and all at 5.74 Å), −4.6; half at 3.61 Å, half at 3.67 Å, none at 4.24 Å, none at 5.69 Å and none at 5.74 Å, −2.4; half at 3.61 Å, none at 3.67 Å, half at 4.24 Å, all at 5.69 Å and half at 5.74 Å, −1.4; half at 3.61 Å, half at 3.67 Å, all at 4.24 Å, all at 5.69 Å and none at 5.74 Å, −1.2; parallel, 0; all at 3.61 Å, none at 3.67 Å, all at 4.24 Å, none at 5.69 Å and all at 5.74 Å, +7.4. With each relaxed and with the full k-points, this state lies 2.8 meV per Gd below parallel spins. The list leaves out further states, from −1.2 up.", "Band gap (AM05): none, so it is a metal. The density of states at the Fermi level, averaged over about 0.1 eV, is 0.50 per eV per atom."]}, "run_times": {"this_calculation": ["VASP, AM05 single point, 10 runs (8 atoms, spin-polarised): from 28 s (36 k-points, light settings) to 2.1 min (280 k-points) on 16 vCPUs (AMD EPYC), summing to 12 min.", "VASP, AM05 single point, 10 runs (16 atoms, spin-polarised): from 2.8 min (72 k-points, light settings) to 7.8 min (64 k-points, light settings) on 32 vCPUs, summing to 41 min.", "The learned potential PET-OMat, finite-difference Hessian to precondition DFT's relaxation, 2 runs: 8 s (8 atoms) and 8 s (16 atoms) on 4 vCPUs (Intel Xeon).", "VASP, AM05 relaxation (8 atoms, 108 k-points, spin-polarised, 3 steps): 3.3 min on 16 vCPUs (AMD EPYC).", "VASP, AM05 relaxation (16 atoms, 144 k-points, spin-polarised, 4 steps): 14 min on 32 vCPUs (AMD EPYC).", "VASP, AM05 single point with band energies (16 atoms, 144 k-points, bands at 127 k-points, spin-polarised): 11 min on 32 vCPUs (AMD EPYC).", "Together these used 39 vCPU-hours."]}}